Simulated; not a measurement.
{"formula": "CuMg14NiO16", "space_group": "Pmmm", "property": "Bader charges", "method": {"name": "r²SCAN+U (U = 3 eV on Cu and 2.4 eV on Ni), with Bader's analysis of the density", "program": "our DFT code", "known_error": "In our tests on over 100 crystals, our DFT code's and VASP's mean charges of an element differed by 0.01 e in the median, and by about 0.3 e at most, in perchlorates, where our DFT code's match a calculation with all the electrons."}, "notes": ["Sites are numbered by element in the order of the structure's list, and are given only where an element's atoms differ by 0.05 e or more.", "A Bader charge is not an oxidation state: in a salt it's usually smaller, and in an alloy it also counts how the atoms share the space.", "Our own script averages the atoms' charges, and gives any maximum of the density on a bond between two like atoms of a non-metal or metalloid to those atoms.", "The remaining notes are on the crystal's structure and ground state.", "In our tests on ten oxides and oxychlorides of divalent Cu, the gap in r²SCAN with a U missed measured ones by 0.4 eV on average, and was from 1.0 too narrow to 0.4 too wide.", "r²SCAN+U can choose the wrong magnetic order, or give one to a crystal that really has none.", "Where Cu is beyond divalent, the gap and the moments can be false: r²SCAN with a U gave both to LaCuO₃, whose films are paramagnetic metals (Wang et al., arXiv:2504.07369, 2025).", "With a U, an order of the d orbitals can distort a crystal far more than it really does."], "values": {"mean_charges_e": {"Cu": 1.16, "Mg": 1.74, "Ni": 1.25, "O": -1.68}, "charges_of_unlike_sites_e": {"O1": -1.55, "O2": -1.74, "O3": -1.74, "O4": -1.59, "O5": -1.62, "O6": -1.66, "O7": -1.68, "O8": -1.67, "O9": -1.74}, "mean_basin_volumes_Å3": {"Cu": 8.7, "Mg": 4.4, "Ni": 8.7, "O": 13.6}}, "structure": {"cell": {"a": 4.2, "b": 8.347, "c": 8.478}, "sites": [["Cu", "1a", 0, 0, 0], ["Mg", "1c", 0, 0, 0.5], ["Mg", "1e", 0, 0.5, 0], ["Mg", "2o", 0.5, 0.2476, 0], ["Mg", "2p", 0.5, 0.2508, 0.5], ["Mg", "2s", 0.5, 0, 0.2512], ["Mg", "2t", 0.5, 0.5, 0.2511], ["Mg", "4u", 0, 0.2483, 0.2518], ["Ni", "1g", 0, 0.5, 0.5], ["O", "1b", 0.5, 0, 0], ["O", "1d", 0.5, 0, 0.5], ["O", "1f", 0.5, 0.5, 0], ["O", "1h", 0.5, 0.5, 0.5], ["O", "2m", 0, 0.2443, 0], ["O", "2n", 0, 0.2516, 0.5], ["O", "2q", 0, 0, 0.2604], ["O", "2r", 0, 0.5, 0.2465], ["O", "4v", 0.5, 0.2503, 0.2495]], "relaxed_in": "r²SCAN+U (U = 3 eV on Cu and 2.4 eV on Ni)", "starting_structure": "a calculated one from the Materials Project"}, "ground_state": {"method": "r²SCAN+U", "program": "our DFT code", "energy_above_hull_meV_per_atom": 13, "magnetic_order": "antiferromagnetic"}, "notes_on_the_results": {"notes": ["The remaining notes are on the crystal's structure and ground state.", "The crystal's relaxation began in space group P4/mmm with 32 atoms in the primitive cell, and didn't keep that symmetry."]}, "run_times": {"this_property": ["Our DFT code, r²SCAN+U single point with Bader charges (64 atoms, 96 k-points, spin-polarised): 84 s on 16 vCPUs (AMD EPYC)."]}}